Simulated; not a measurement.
{"formula": "Mg3Zn", "space_group": "Cmcm", "property": "Bader charges", "method": {"name": "r²SCAN, with Bader's analysis of the density", "program": "our DFT code", "known_error": "In our tests on over 100 crystals, our DFT code's and VASP's mean charges of an element differed by 0.01 e in the median, and by about 0.3 e at most, in perchlorates, where our DFT code's match a calculation with all the electrons."}, "notes": ["A Bader charge is not an oxidation state: in a salt it's usually smaller, and in an alloy it also counts how the atoms share the space.", "Our own script averages the atoms' charges, and gives any maximum of the density on a bond between two like atoms of a non-metal or metalloid to those atoms.", "Electrons between the atoms, as in an electride, count as an atom's unless the density has a maximum there."], "caution": "Some of these results are doubtful; see the notes after them.", "values": {"mean_charges_e": {"Mg": null, "Zn": -3.12}, "mean_basin_volumes_Å3": {"Mg": 10.6, "Zn": 44.4}, "electrons_outside_the_atoms_per_formula_unit": null}, "structure": {"cell": {"a": 3.22, "b": 10.95, "c": 9.059}, "sites": [["Mg", "4c", 0, 0.0396, 0.25], ["Mg", "8f", 0, 0.3643, 0.0348], ["Zn", "4c", 0, 0.7552, 0.25]], "relaxed_in": "r²SCAN", "starting_structure": "a calculated one from the Alexandria database"}, "ground_state": {"method": "r²SCAN", "program": "our DFT code", "energy_above_hull_meV_per_atom": 10, "magnetic_order": "none"}, "notes_on_the_results": {"notes": ["The density has maxima away from the nuclei, whose 0.35 electrons per formula unit belong to no atom.", "Some are so faint that a small change of the density could remove them. Mg has +1.16 e with them and about +1.04 without, so its charge is not settled.", "The basins leave out 5% of the cell, where the density is under 0.001 electrons per bohr³ or belongs to no atom.", "The remaining notes are on the crystal's structure and ground state.", "The crystal's relaxation moved far from the starting structure.", "Learned potentials relaxed some other structures of this formula and put them higher, and DFT didn't calculate them, so one may still be lower."]}, "run_times": {"this_property": ["Our DFT code, r²SCAN single point with Bader charges (8 atoms, 600 k-points): 25 s on 4 vCPUs (AMD EPYC)."]}}